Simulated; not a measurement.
{"formula": "CaAg2PuCl8", "space_group": "P2/m", "property": "relaxed structure and formation energy", "method": {"name": "r²SCAN+U (U = 1 eV on Pu)", "program": "dft", "known_error": "On 18 oxides and halides of Np and Pu in our tests, each left out of the fit of its elements' energies, it missed measured formation enthalpies by 0.04 eV per atom on average, but, partly against estimated enthalpies, it put some halides 0.05 to 0.27 too low."}, "notes": ["A learned potential took the relaxation's first steps, and DFT finished it. No distortion of lower symmetry was looked for, except any that an order of spins or orbitals brings, so the crystal may be unstable against one.", "The values with spin–orbit coupling rest on a further run, with no atom moved and the spins started along c. All the others leave it out.", "The hull is built from a list of measured and predicted phases of these elements, in the same method. Most of those were relaxed by a learned potential and then loosely by DFT, which in a few left the potential's cell as it was.", "The energies of the metals with a U, and of O₂, F₂ and Cl₂, each have a shift that is fitted to measured formation enthalpies.", "The density takes Pu's mass number as 244.", "A label such as Cl1 counts that element's sites, in the structure's order.", "The formation energy is relative to fcc Ag, fcc Ca, Pu's fitted energy and Cl₂'s fitted energy.", "Our list of phases has no other structure of this formula, so none was compared.", "The moments on plutonium are the spins alone, without the orbital moment, which opposes the spin and is usually as large or larger. The real moments on plutonium, and their order, may be quite different, or they may vanish. With five 5f electrons plutonium's real moment is about 1 μB at most, and with six it is zero, so a larger spin here doesn't mean a larger real moment.", "Plutonium has no stable isotope, so this crystal is radioactive.", "Its gap is called direct or indirect in the zone of the magnetic cell, which is twice as large as the crystal's primitive cell and folds its bands.", "The formation energy isn't corrected for spin–orbit coupling.", "In our tests on NpO₂ and PuO₂, the gap in r²SCAN+U was 0.9 to 1.4 eV too narrow (against the measured gaps in McCleskey et al., J. Appl. Phys. 113, 013515, 2013).", "r²SCAN+U can choose the wrong magnetic order, or give one to a crystal that really has none."], "caution": "Some of these results are doubtful; see the notes after them.", "structure": {"cell": {"a": 6.204, "b": 8.189, "c": 6.452, "beta": 93.22}, "sites": [["Ag", "2i", 0, 0.2417, 0], ["Ca", "1g", 0.5, 0, 0.5], ["Pu", "1h", 0.5, 0.5, 0.5], ["Cl", "2m", 0.2282, 0, 0.1667], ["Cl", "2n", 0.2266, 0.5, 0.1733], ["Cl", "4o", 0.2783, 0.2616, 0.6616]], "relaxed_in": "r²SCAN+U (U = 1 eV on Pu)", "before_relaxation": {"source": "a calculated one from the Alexandria database", "space_group": "P2/m", "cell": {"a": 6.389, "b": 8.186, "c": 6.578, "beta": 95.02}, "sites": [["Ag", "2i", 0, 0.2437, 0], ["Ca", "1g", 0.5, 0, 0.5], ["Pu", "1h", 0.5, 0.5, 0.5], ["Cl", "2m", 0.2175, 0, 0.1744], ["Cl", "2n", 0.2161, 0.5, 0.1844], ["Cl", "4o", 0.2941, 0.2637, 0.6666]]}}, "values": {"formation_energy_eV_per_atom": -1.723, "energy_above_hull_meV_per_atom": 25, "band_gap_eV": 0.43, "gap_is_direct": true, "least_direct_gap_eV": 0.43, "density_g_per_cm3": 3.97, "volume_Å3_per_atom": 27.28, "magnetic_order": "antiferromagnetic", "kind_of_order_is_decided_in_this_method": true, "net_moment_μB_per_formula_unit": 0.0, "band_gap_with_spin_orbit_eV": 0.45, "dimensions_of_bonding": 3, "is_polar": false, "nearest_neighbours_Å": {"Ag–Cl": 2.63, "Pu–Cl": 2.63, "Ca–Cl": 2.66}, "neighbours": {"Ag": "6 Cl (2 at 2.63, 2 at 2.74 and 2 at 2.86 Å) [AgCl₆ octahedron, angles 79 to 99°]", "Ca": "6 Cl (2 at 2.66 and 4 at 2.78 Å) [CaCl₆ octahedron, angles 79 to 101°]", "Pu": "6 Cl (2 at 2.63 and 4 at 2.64 Å) [PuCl₆ octahedron, angles 84 to 96°]", "Cl1": "2 Ag at 2.63 Å and 1 Ca at 2.66 Å", "Cl2": "1 Pu at 2.63 Å and 2 Ag at 2.74 Å", "Cl3": "1 Pu at 2.64 Å, 1 Ca at 2.78 Å and 1 Ag at 2.86 Å"}, "shortest_distances_of_other_pairs_Å": {"Ag–Ag": 3.96}, "lowest_mixture_of_other_formulas": [{"formula": "Ag3Cl4", "space_group": "P-1", "share_of_atoms": 0.389, "formation_energy_eV_per_atom": -0.613, "structure_is_by_analogy": true}, {"formula": "CaCl2", "space_group": "Pbcn", "share_of_atoms": 0.25, "formation_energy_eV_per_atom": -2.724, "structure_is_from": "the Materials Project"}, {"formula": "PuCl3", "space_group": "P6_3/m", "share_of_atoms": 0.222, "formation_energy_eV_per_atom": -2.461, "structure_is_from": "the Materials Project"}, {"formula": "PuCl4", "space_group": "I4_1/a", "share_of_atoms": 0.139, "formation_energy_eV_per_atom": -2.027, "structure_is_by_analogy": true}], "energy_above_that_mixture_meV_per_atom": 25}, "notes_on_the_results": {"notes": ["Through its 6 Cl, Ag shares edges with 2 Ag, and corners with 4 Ca and 4 Pu. Through its 6 Cl, Ca shares edges with 2 Pu, and corners with 8 Ag. Through its 6 Cl, Pu shares edges with 2 Ca, and corners with 8 Ag.", "Occupations of the f shells' natural orbitals, out of 1 for each spin, with U = 1 eV on Pu: Pu, majority 0.99 × 4, 0.27, 0.20, 0.14 and minority 0.10, 0.09, 0.08, 0.03 × 3, 0.00. These 5f orbitals are found without spin–orbit coupling, which would mix them, so the real states are combinations of them.", "The electrons with a U may settle in several states, and this is the lowest that a search found in this cell.", "Spin–orbit coupling changes the gap by at most a third, and on average narrows the direct gaps by under a third of the least one, so the bands are taken not to be inverted by it."]}, "run_times": {"relaxation_and_ground_state": ["The learned potential PET-OMat, first guess at the structure, which DFT may not use (12 atoms): 10 s on 4 vCPUs (AMD EPYC).", "r²SCAN+U single point, 9 runs (spin-polarised): from 40 s (24 atoms, 12 k-points, light settings) to 2.2 min (12 atoms, 54 k-points, light settings) on 4 vCPUs (Intel Xeon), summing to 13 min.", "r²SCAN+U single point, 11 runs (spin-polarised): from 22 s (24 atoms, 20 k-points, light settings) to 1.8 min (12 atoms, 128 k-points) on 16 vCPUs, summing to 8.0 min.", "r²SCAN+U search for the lowest filling of the orbitals, 2 runs (spin-polarised, light settings): 36 s (24 atoms, 5 k-points) and 1.8 min (12 atoms, 8 k-points) on 4 vCPUs (Intel Xeon).", "r²SCAN+U relaxation (12 atoms, 60 k-points, spin-polarised, 15 steps): 6.7 min on 16 vCPUs (Intel Xeon).", "r²SCAN+U single point with band energies, 3 runs (24 atoms, spin-polarised): from 49 s (24 k-points, bands at 10 k-points) to 79 s (63 k-points, bands at 15 k-points) on 16 vCPUs, summing to 3.1 min.", "r²SCAN+U+SOC single point with band energies (24 atoms, 24 k-points, bands at 10 k-points): 10 min on 16 vCPUs (Intel Xeon).", "r²SCAN+U+SOC single point with band energies (24 atoms, 24 k-points, with a search for the band edges over many further k-points): 55 min on 32 vCPUs (Intel Xeon).", "Together these used 38 vCPU-hours."]}}